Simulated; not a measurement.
{"formula": "KBe4P3", "space_group": "P4/mmm", "property": "Bader charges", "method": {"name": "r²SCAN, with Bader's analysis of the density", "program": "our DFT code", "known_error": "In our tests on over 100 crystals, our DFT code's and VASP's mean charges of an element differed by 0.01 e in the median, and by about 0.3 e at most, in perchlorates, where our DFT code's match a calculation with all the electrons."}, "notes": ["Sites are numbered by element in the order of the structure's list, and are given only where an element's atoms differ by 0.05 e or more.", "A Bader charge is not an oxidation state: in a salt it's usually smaller, and in an alloy it also counts how the atoms share the space.", "Our own script averages the atoms' charges, and gives any maximum of the density on a bond between two like atoms of a non-metal or metalloid to those atoms."], "values": {"mean_charges_e": {"K": 0.8, "Be": 1.62, "P": -2.43}, "charges_of_unlike_sites_e": {"P1": -2.56, "P2": -2.37}, "mean_basin_volumes_Å3": {"K": 20.2, "Be": 2.2, "P": 32.2}}, "structure": {"cell": {"a": 3.633, "c": 9.52}, "sites": [["K", "1a", 0, 0, 0], ["Be", "4i", 0, 0.5, 0.3522], ["P", "1b", 0, 0, 0.5], ["P", "2h", 0.5, 0.5, 0.2306]], "relaxed_in": "r²SCAN", "starting_structure": "a calculated one, made by putting other elements into a structure from the Materials Project or the Crystallography Open Database and relaxing it with the learned potential PET-OMat"}, "ground_state": {"method": "r²SCAN", "program": "our DFT code", "energy_above_hull_meV_per_atom": 0, "magnetic_order": "none"}, "notes_on_the_results": {"notes": ["The remaining notes are on the crystal's structure and ground state.", "At its size, the gap in r²SCAN is typically 20 to 40% too narrow, by our tests, and can be under half the real one."]}, "run_times": {"this_property": ["Our DFT code, r²SCAN single point with Bader charges (8 atoms, 300 k-points): 15 s on 4 vCPUs (Intel Xeon)."]}}